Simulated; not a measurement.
{"material": "amorphous Sc₀.₉Hf₀.₁O₁.₅₅ on Si", "family": "amorphous insulators on silicon, germanium and other cubic channels", "design": {"channel": "Si", "host": "Sc", "guest": "Hf", "share": 0.1, "nitrogen": 0}, "what": "one periodic stack of partly crystallised Sc₀.₉Hf₀.₁O₁.₅₅ and Si(001), with two interfaces", "formula": "Hf5Sc42O89Si88", "method": "A stack is periodic, with two abrupt interfaces on Si(001), and has no native oxide, interlayer, hydrogen or fixed charge. The insulator has just enough extra anions to take the electrons of the faces' cut bonds. The insulator was melted and quenched between the faces by the learned potential PET-MAD, with every mass set to 25 u, under restraints that keep the channel whole, its back bonds free of anions, the anions apart and the film unpolarised. Then r²SCAN relaxed it for up to about eight steps at one k-point, with the channel's inner planes held, and lined up the two sides by the potentials at their atoms. The insulator's edges are medians over 6 cells of the glass alone, which PET-MAD quenched and r²SCAN relaxed. They are from PBE0 with 1/ε∞ of exact exchange, in one snapshot of PET-MAD's zero-point and 300 K vibrations. The channel's edges are HSE06's at r²SCAN's lattice, with the valence edge raised as spin–orbit coupling raises r²SCAN's. The code is our DFT code, but for the channel's lattice and spin–orbit shift and the glass's ε∞, which are VASP's.", "check_against_measurements": {"summary": "This method failed its check, against internal photoemission from one group on 12 channels and photoemission from seven groups on silicon. Between channels, a change in the insulator's conduction edge over the channel's valence edge was 0.68 eV off (root mean square), where 0.5 was allowed and predicting no change gives 0.70. A change of insulator was 0.69 eV off for electrons, against 0.64, and 0.87 for holes, against 0.92. Without silica, both were about twice as far off as predicting no change. Against internal photoemission, the conduction edges of insulators other than silica lay 0.5 eV too low on silicon, on average, and 0.5 eV too high on germanium. Barriers for holes were 0.7 eV too high on average, and Al₂O₃'s and HfO₂'s on silicon 0.9 to 2.3 eV too high. Nine of the alloy channels weren't compared, SiGe among them. The channel's gap, which the barrier for electrons subtracts, is unchecked, as are the density, the permittivity and the bonds.", "properties": {}}, "caveats": ["The potential feels no long-range field, and it sets where the ions near the interface end up, and so the interface's dipole. Melting eight pairs again in r²SCAN moved their mean barriers by up to 0.7 eV, and the standard errors leave that out.", "A stack has a gap if r²SCAN gives it over 0.3 eV at its one k-point. The others are averaged in, and the mean is unsound if they are the majority.", "By our own rule, a cell is partly crystallised if its cations' strongest Bragg peak is over half a perfect crystal's. Glassy ones have 0.15 to 0.4 of it, and some lie between.", "The hybrid's gaps of these glasses can miss those of real films by about 2 eV either way. Silica's is 9.9 eV against a measured 8.9 (Afanas'ev and Stesmans, 2000)."], "against_photoemission": "This very pair wasn't compared. In the check's Sc₂O₃ on Si, the insulator's conduction edge over the channel's valence edge is 0.33 eV below one group's measured value, and the barrier for holes is 0.51 eV above what follows from that group's gap of the insulator. This design may miss by another amount.", "this_stack": {"electron_barrier_ev": 1.734, "hole_barrier_ev": 2.996, "r2scan_gap_at_one_k_point_ev": 0.573}, "mean_of_all_stacks": {"electron_barrier_ev": 1.532, "hole_barrier_ev": 3.198, "percent_with_a_gap": 100.0}, "partly_crystallised": true, "strongest_bragg_peak_of_the_cations": 0.609, "mean_atom_of_the_channel_faces": {"bonds_to_insulator_anions": 1.938, "bonds_to_insulator_cations": 0.0, "bonds_along_the_face": 0.0, "share_with_under_four_bonds": 0.062}, "largest_force_left_ev_angstrom": 0.113, "quench_ps": 13.8, "structure_from_learned_potential": {"lattice_angstrom": [[10.88, 0.0, 0.0], [0.0, 10.88, 0.0], [0.0, 0.0, 30.671]], "sites_fractional": [["Si", 0.0165, 0.0057, 0.4415], ["Si", 0.2268, 0.2179, 0.449], ["Si", 0.994, 0.4789, 0.4488], ["Si", 0.2864, 0.7652, 0.4476], ["Si", 0.4873, 0.9778, 0.4398], ["Si", 0.7833, 0.2737, 0.4512], ["Si", 0.5185, 0.5039, 0.4442], ["Si", 0.7292, 0.7059, 0.4502], ["Si", 0.1281, 0.3679, 0.4029], ["Si", 0.371, 0.1202, 0.4003], ["Si", 0.1367, 0.8693, 0.4011], ["Si", 0.3838, 0.6224, 0.4004], ["Si", 0.6361, 0.3694, 0.4018], ["Si", 0.8785, 0.1282, 0.4017], ["Si", 0.6322, 0.8611, 0.4021], ["Si", 0.879, 0.6162, 0.4031], ["Si", 0.0014, 0.2504, 0.3555], ["Si", 0.2495, 0.9986, 0.3543], ["Si", 0.0004, 0.7481, 0.3577], ["Si", 0.251, 0.4981, 0.3574], ["Si", 0.5012, 0.2499, 0.3573], ["Si", 0.7516, 0.9986, 0.3576], ["Si", 0.5023, 0.7492, 0.3548], ["Si", 0.752, 0.4991, 0.3557], ["Si", 0.125, 0.125, 0.3104], ["Si", 0.375, 0.375, 0.3104], ["Si", 0.125, 0.625, 0.3104], ["Si", 0.375, 0.875, 0.3104], ["Si", 0.625, 0.125, 0.3104], ["Si", 0.875, 0.375, 0.3104], ["Si", 0.625, 0.625, 0.3104], ["Si", 0.875, 0.875, 0.3104], ["Si", 0.0, 0.0, 0.266], ["Si", 0.25, 0.25, 0.266], ["Si", 0.0, 0.5, 0.266], ["Si", 0.25, 0.75, 0.266], ["Si", 0.5, 0.0, 0.266], ["Si", 0.75, 0.25, 0.266], ["Si", 0.5, 0.5, 0.266], ["Si", 0.75, 0.75, 0.266], ["Si", 0.125, 0.375, 0.2217], ["Si", 0.375, 0.125, 0.2217], ["Si", 0.125, 0.875, 0.2217], ["Si", 0.375, 0.625, 0.2217], ["Si", 0.625, 0.375, 0.2217], ["Si", 0.875, 0.125, 0.2217], ["Si", 0.625, 0.875, 0.2217], ["Si", 0.875, 0.625, 0.2217], ["Si", 0.0, 0.25, 0.1774], ["Si", 0.25, 0.0, 0.1774], ["Si", 0.0, 0.75, 0.1774], ["Si", 0.25, 0.5, 0.1774], ["Si", 0.5, 0.25, 0.1774], ["Si", 0.75, 0.0, 0.1774], ["Si", 0.5, 0.75, 0.1774], ["Si", 0.75, 0.5, 0.1774], ["Si", 0.125, 0.125, 0.133], ["Si", 0.375, 0.375, 0.133], ["Si", 0.125, 0.625, 0.133], ["Si", 0.375, 0.875, 0.133], ["Si", 0.625, 0.125, 0.133], ["Si", 0.875, 0.375, 0.133], ["Si", 0.625, 0.625, 0.133], ["Si", 0.875, 0.875, 0.133], ["Si", 0.0024, 0.0023, 0.089], ["Si", 0.2462, 0.2529, 0.0872], ["Si", 0.0052, 0.4996, 0.089], ["Si", 0.2504, 0.7455, 0.0886], ["Si", 0.4968, 0.006, 0.0888], ["Si", 0.7458, 0.2539, 0.0858], ["Si", 0.5035, 0.4982, 0.086], ["Si", 0.7497, 0.7477, 0.0904], ["Si", 0.1264, 0.3822, 0.0403], ["Si", 0.3727, 0.1298, 0.043], ["Si", 0.1261, 0.8718, 0.0462], ["Si", 0.3713, 0.6184, 0.0413], ["Si", 0.6267, 0.3826, 0.0362], ["Si", 0.8839, 0.1327, 0.0442], ["Si", 0.6321, 0.8811, 0.0477], ["Si", 0.8787, 0.6263, 0.048], ["Si", 0.9765, 0.2834, 0.9966], ["Si", 0.2631, 0.9799, 0.0025], ["Si", 0.9795, 0.7685, 0.0031], ["Si", 0.2701, 0.4805, 0.9904], ["Si", 0.4759, 0.2671, 0.9947], ["Si", 0.7812, 0.9817, 0.0047], ["Si", 0.4728, 0.7849, 0.0121], ["Si", 0.781, 0.5063, 0.9953], ["O", 0.1836, 0.0209, 0.962], ["O", 0.1561, 0.2933, 0.8635], ["O", 0.6397, 0.1916, 0.7704], ["Sc", 0.1215, 0.1227, 0.9131], ["O", 0.0396, 0.336, 0.6481], ["O", 0.948, 0.9239, 0.477], ["O", 0.9901, 0.7231, 0.8686], ["Sc", 0.8983, 0.8516, 0.5327], ["O", 0.2313, 0.804, 0.8761], ["Sc", 0.2305, 0.6311, 0.714], ["O", 0.512, 0.1965, 0.9508], ["Sc", 0.5717, 0.2379, 0.8301], ["Hf", 0.1448, 0.1332, 0.5384], ["O", 0.2735, 0.9904, 0.5501], ["O", 0.7774, 0.2323, 0.6124], ["O", 0.2984, 0.7528, 0.5848], ["Hf", 0.9246, 0.929, 0.6759], ["O", 0.5474, 0.7336, 0.5593], ["O", 0.8719, 0.8686, 0.9883], ["Sc", 0.2815, 0.1765, 0.8272], ["O", 0.3927, 0.8725, 0.4631], ["Sc", 0.7824, 0.8445, 0.7587], ["Sc", 0.6424, 0.8713, 0.6006], ["O", 0.0443, 0.518, 0.5883], ["O", 0.766, 0.8903, 0.8867], ["O", 0.2795, 0.0036, 0.6398], ["Sc", 0.7787, 0.3218, 0.769], ["O", 0.8234, 0.0231, 0.7228], ["Sc", 0.3581, 0.9436, 0.8607], ["Sc", 0.0316, 0.322, 0.816], ["O", 0.7683, 0.9851, 0.5514], ["O", 0.0324, 0.9889, 0.5595], ["O", 0.168, 0.5584, 0.8524], ["O", 0.2618, 0.2517, 0.5], ["O", 0.2631, 0.3046, 0.6751], ["O", 0.149, 0.7553, 0.7864], ["Sc", 0.2898, 0.4374, 0.8777], ["Sc", 0.8382, 0.7257, 0.9102], ["Hf", 0.8304, 0.0375, 0.8485], ["Sc", 0.6841, 0.6099, 0.5446], ["Sc", 0.4805, 0.4306, 0.6902], ["O", 0.7995, 0.4863, 0.7359], ["O", 0.5915, 0.2959, 0.667], ["O", 0.0644, 0.5361, 0.49], ["O", 0.8215, 0.7704, 0.6969], ["Hf", 0.9556, 0.6606, 0.6183], ["O", 0.5608, 0.5619, 0.7298], ["Sc", 0.7203, 0.5983, 0.6897], ["Sc", 0.2323, 0.3344, 0.737], ["O", 0.6857, 0.1481, 0.8713], ["Sc", 0.0727, 0.8816, 0.8361], ["O", 0.0339, 0.2358, 0.9523], ["O", 0.7183, 0.6623, 0.8656], ["O", 0.7807, 0.732, 0.4995], ["O", 0.5912, 0.5299, 0.645], ["O", 0.5377, 0.0482, 0.6442], ["Sc", 0.1627, 0.1664, 0.6468], ["Sc", 0.3958, 0.8401, 0.5368], ["Hf", 0.6209, 0.8139, 0.8475], ["O", 0.405, 0.3617, 0.7487], ["O", 0.5126, 0.2352, 0.5673], ["O", 0.8848, 0.7, 0.7846], ["O", 0.9143, 0.4626, 0.8168], ["Sc", 0.4021, 0.0898, 0.5947], ["O", 0.5465, 0.0508, 0.4793], ["Sc", 0.8889, 0.0887, 0.5895], ["O", 0.4551, 0.0892, 0.8229], ["Sc", 0.1339, 0.6734, 0.9066], ["O", 0.8589, 0.5248, 0.652], ["O", 0.8884, 0.378, 0.4633], ["O", 0.3377, 0.5464, 0.6667], ["Sc", 0.7598, 0.5764, 0.8064], ["O", 0.7674, 0.5993, 0.955], ["Sc", 0.0318, 0.6103, 0.8027], ["O", 0.929, 0.2771, 0.7335], ["O", 0.6459, 0.4135, 0.8105], ["Sc", 0.9215, 0.3714, 0.5944], ["Sc", 0.5367, 0.0331, 0.7665], ["Sc", 0.1585, 0.6081, 0.5394], ["O", 0.732, 0.2243, 0.4967], ["O", 0.6228, 0.6005, 0.4678], ["O", 0.4017, 0.3266, 0.8382], ["O", 0.5301, 0.4918, 0.5654], ["O", 0.7826, 0.9807, 0.6361], ["O", 0.0421, 0.7444, 0.5616], ["Sc", 0.6346, 0.3763, 0.6038], ["Sc", 0.1627, 0.8802, 0.5953], ["O", 0.3519, 0.6061, 0.7682], ["Sc", 0.2277, 0.9283, 0.7492], ["O", 0.515, 0.9075, 0.8933], ["O", 0.0711, 0.9829, 0.721], ["O", 0.1147, 0.4798, 0.753], ["O", 0.9271, 0.9506, 0.7994], ["Sc", 0.302, 0.6863, 0.8247], ["O", 0.0927, 0.5769, 0.6722], ["O", 0.8726, 0.3885, 0.9859], ["O", 0.0398, 0.8112, 0.6434], ["O", 0.377, 0.8806, 0.9893], ["O", 0.282, 0.4888, 0.5729], ["O", 0.5152, 0.9712, 0.5635], ["O", 0.1167, 0.1091, 0.4664], ["O", 0.3743, 0.0314, 0.7333], ["O", 0.7738, 0.4635, 0.57], ["O", 0.7181, 0.0405, 0.9633], ["Sc", 0.4701, 0.4741, 0.7948], ["O", 0.5219, 0.7857, 0.6431], ["O", 0.647, 0.7186, 0.7874], ["O", 0.3727, 0.3731, 0.9811], ["O", 0.2874, 0.0958, 0.886], ["O", 0.006, 0.0707, 0.6419], ["O", 0.9997, 0.0197, 0.8781], ["O", 0.5755, 0.8873, 0.7277], ["O", 0.3218, 0.794, 0.7135], ["Sc", 0.3989, 0.3757, 0.5394], ["O", 0.2623, 0.7198, 0.4974], ["Sc", 0.5963, 0.0617, 0.9194], ["Sc", 0.9662, 0.1016, 0.7558], ["Sc", 0.6861, 0.1372, 0.6629], ["Sc", 0.6311, 0.1067, 0.5302], ["O", 0.4413, 0.434, 0.481], ["O", 0.8918, 0.197, 0.8136], ["Sc", 0.4922, 0.7307, 0.7487], ["Sc", 0.4514, 0.6343, 0.6093], ["O", 0.2413, 0.209, 0.5888], ["O", 0.1495, 0.2168, 0.7779], ["Sc", 0.1903, 0.4532, 0.6318], ["O", 0.4401, 0.8175, 0.814], ["O", 0.0174, 0.711, 0.9561], ["O", 0.4108, 0.5598, 0.8525], ["O", 0.6869, 0.9509, 0.8089], ["Sc", 0.966, 0.4426, 0.6998], ["O", 0.2146, 0.9871, 0.8124], ["Sc", 0.4325, 0.9242, 0.6774], ["O", 0.9966, 0.2288, 0.5601], ["O", 0.7974, 0.7324, 0.5891], ["O", 0.2333, 0.5278, 0.9413]]}, "structure_after_r2scan": {"lattice_angstrom": [[10.88, 0.0, 0.0], [0.0, 10.88, 0.0], [0.0, 0.0, 30.671]], "sites_fractional": [["Si", 0.0141, 0.0073, 0.4396], ["Si", 0.2221, 0.218, 0.4482], ["Si", 0.9877, 0.4791, 0.4452], ["Si", 0.2821, 0.7682, 0.4452], ["Si", 0.4838, 0.9804, 0.4383], ["Si", 0.7775, 0.2746, 0.4487], ["Si", 0.5145, 0.5074, 0.4409], ["Si", 0.7252, 0.7089, 0.4468], ["Si", 0.1262, 0.3679, 0.402], ["Si", 0.368, 0.1225, 0.3998], ["Si", 0.1338, 0.8709, 0.3999], ["Si", 0.3793, 0.6252, 0.3989], ["Si", 0.6324, 0.3701, 0.4005], ["Si", 0.8754, 0.129, 0.401], ["Si", 0.6299, 0.8648, 0.4012], ["Si", 0.8756, 0.6185, 0.4012], ["Si", 0.0003, 0.2495, 0.3549], ["Si", 0.2489, 0.9988, 0.3536], ["Si", 0.9995, 0.7486, 0.3565], ["Si", 0.2494, 0.4975, 0.3564], ["Si", 0.4995, 0.2495, 0.3564], ["Si", 0.7511, 0.9991, 0.3567], ["Si", 0.5016, 0.7502, 0.3541], ["Si", 0.7503, 0.4985, 0.3547], ["Si", 0.125, 0.125, 0.3104], ["Si", 0.375, 0.375, 0.3104], ["Si", 0.125, 0.625, 0.3104], ["Si", 0.375, 0.875, 0.3104], ["Si", 0.625, 0.125, 0.3104], ["Si", 0.875, 0.375, 0.3104], ["Si", 0.625, 0.625, 0.3104], ["Si", 0.875, 0.875, 0.3104], ["Si", 0.0, 0.0, 0.266], ["Si", 0.25, 0.25, 0.266], ["Si", 0.0, 0.5, 0.266], ["Si", 0.25, 0.75, 0.266], ["Si", 0.5, 0.0, 0.266], ["Si", 0.75, 0.25, 0.266], ["Si", 0.5, 0.5, 0.266], ["Si", 0.75, 0.75, 0.266], ["Si", 0.125, 0.375, 0.2217], ["Si", 0.375, 0.125, 0.2217], ["Si", 0.125, 0.875, 0.2217], ["Si", 0.375, 0.625, 0.2217], ["Si", 0.625, 0.375, 0.2217], ["Si", 0.875, 0.125, 0.2217], ["Si", 0.625, 0.875, 0.2217], ["Si", 0.875, 0.625, 0.2217], ["Si", 0.0, 0.25, 0.1774], ["Si", 0.25, 0.0, 0.1774], ["Si", 0.0, 0.75, 0.1774], ["Si", 0.25, 0.5, 0.1774], ["Si", 0.5, 0.25, 0.1774], ["Si", 0.75, 0.0, 0.1774], ["Si", 0.5, 0.75, 0.1774], ["Si", 0.75, 0.5, 0.1774], ["Si", 0.125, 0.125, 0.133], ["Si", 0.375, 0.375, 0.133], ["Si", 0.125, 0.625, 0.133], ["Si", 0.375, 0.875, 0.133], ["Si", 0.625, 0.125, 0.133], ["Si", 0.875, 0.375, 0.133], ["Si", 0.625, 0.625, 0.133], ["Si", 0.875, 0.875, 0.133], ["Si", 0.9996, 0.0043, 0.0887], ["Si", 0.2448, 0.2546, 0.087], ["Si", 0.003, 0.502, 0.0885], ["Si", 0.2468, 0.7482, 0.0885], ["Si", 0.4942, 0.008, 0.0885], ["Si", 0.7434, 0.2553, 0.0855], ["Si", 0.5016, 0.499, 0.0858], ["Si", 0.7483, 0.7492, 0.0904], ["Si", 0.1229, 0.3829, 0.0396], ["Si", 0.3699, 0.1317, 0.0422], ["Si", 0.1213, 0.8727, 0.0455], ["Si", 0.366, 0.6175, 0.0412], ["Si", 0.6232, 0.3837, 0.0353], ["Si", 0.8794, 0.1335, 0.0434], ["Si", 0.6316, 0.8834, 0.0473], ["Si", 0.8753, 0.6279, 0.0471], ["Si", 0.9712, 0.2853, 0.9966], ["Si", 0.259, 0.9812, 0.0027], ["Si", 0.9741, 0.7699, 0.0021], ["Si", 0.2646, 0.4815, 0.9894], ["Si", 0.4709, 0.2706, 0.994], ["Si", 0.7771, 0.9841, 0.0027], ["Si", 0.4644, 0.7902, 0.0159], ["Si", 0.7766, 0.507, 0.9952], ["O", 0.1817, 0.0172, 0.9608], ["O", 0.1516, 0.2928, 0.8692], ["O", 0.6274, 0.1963, 0.7684], ["Sc", 0.1163, 0.1231, 0.9142], ["O", 0.0083, 0.3434, 0.6407], ["O", 0.9447, 0.9267, 0.4753], ["O", 0.9799, 0.7253, 0.8674], ["Sc", 0.8898, 0.856, 0.5307], ["O", 0.2205, 0.8048, 0.8737], ["Sc", 0.2181, 0.6315, 0.7069], ["O", 0.5057, 0.2015, 0.9493], ["Sc", 0.5623, 0.2415, 0.8285], ["Hf", 0.1326, 0.1385, 0.5383], ["O", 0.2622, 0.9951, 0.5488], ["O", 0.7523, 0.2353, 0.6044], ["O", 0.2894, 0.7562, 0.5819], ["Hf", 0.9049, 0.9372, 0.6732], ["O", 0.5373, 0.7424, 0.5557], ["O", 0.8673, 0.8704, 0.9861], ["Sc", 0.2697, 0.1793, 0.8279], ["O", 0.3884, 0.8746, 0.4605], ["Sc", 0.7748, 0.8481, 0.7582], ["Sc", 0.6339, 0.8742, 0.5967], ["O", 0.0266, 0.5208, 0.5821], ["O", 0.759, 0.8901, 0.8842], ["O", 0.2631, 0.0007, 0.6385], ["Sc", 0.7707, 0.3269, 0.7663], ["O", 0.8181, 0.0204, 0.7239], ["Sc", 0.3487, 0.9444, 0.8591], ["Sc", 0.0119, 0.3178, 0.8276], ["O", 0.7559, 0.988, 0.5486], ["O", 0.0207, 0.9934, 0.5586], ["O", 0.1569, 0.5559, 0.8495], ["O", 0.2544, 0.254, 0.4995], ["O", 0.215, 0.304, 0.6785], ["O", 0.1359, 0.7637, 0.7857], ["Sc", 0.2829, 0.4411, 0.8774], ["Sc", 0.8302, 0.7262, 0.9101], ["Hf", 0.8195, 0.0385, 0.8475], ["Sc", 0.6729, 0.6198, 0.5407], ["Sc", 0.4713, 0.4433, 0.6883], ["O", 0.788, 0.489, 0.7323], ["O", 0.5795, 0.3096, 0.6631], ["O", 0.0572, 0.539, 0.4862], ["O", 0.8067, 0.7769, 0.6954], ["Hf", 0.9468, 0.664, 0.6151], ["O", 0.5489, 0.5709, 0.7276], ["Sc", 0.709, 0.6071, 0.6878], ["Sc", 0.2113, 0.3479, 0.7392], ["O", 0.6749, 0.1485, 0.8696], ["Sc", 0.0625, 0.8849, 0.8356], ["O", 0.0246, 0.2358, 0.9516], ["O", 0.7098, 0.6636, 0.8647], ["O", 0.7751, 0.7364, 0.4962], ["O", 0.5786, 0.543, 0.6422], ["O", 0.5129, 0.0653, 0.6445], ["Sc", 0.1442, 0.1495, 0.6522], ["Sc", 0.3857, 0.849, 0.5346], ["Hf", 0.6123, 0.8157, 0.8465], ["O", 0.3888, 0.3717, 0.7446], ["O", 0.494, 0.2436, 0.565], ["O", 0.8744, 0.7006, 0.7824], ["O", 0.9064, 0.4617, 0.8134], ["Sc", 0.3861, 0.0971, 0.5938], ["O", 0.537, 0.0528, 0.479], ["Sc", 0.8731, 0.0949, 0.5855], ["O", 0.4438, 0.0935, 0.8211], ["Sc", 0.1232, 0.6736, 0.9049], ["O", 0.8425, 0.5361, 0.6488], ["O", 0.8818, 0.3797, 0.4606], ["O", 0.324, 0.5405, 0.6619], ["Sc", 0.7492, 0.579, 0.8065], ["O", 0.7601, 0.5981, 0.9539], ["Sc", 0.0235, 0.6111, 0.7978], ["O", 0.9121, 0.2762, 0.7275], ["O", 0.6349, 0.4179, 0.8077], ["Sc", 0.9046, 0.3756, 0.5865], ["Sc", 0.5258, 0.0365, 0.7652], ["Sc", 0.1475, 0.6106, 0.5358], ["O", 0.7232, 0.2268, 0.4942], ["O", 0.6179, 0.6047, 0.4643], ["O", 0.3893, 0.331, 0.835], ["O", 0.5128, 0.5027, 0.5628], ["O", 0.762, 0.9877, 0.6343], ["O", 0.034, 0.749, 0.5592], ["Sc", 0.6181, 0.3884, 0.6004], ["Sc", 0.1519, 0.8819, 0.593], ["O", 0.337, 0.6102, 0.7655], ["Sc", 0.2153, 0.9312, 0.7478], ["O", 0.5071, 0.9106, 0.8911], ["O", 0.072, 0.0111, 0.7155], ["O", 0.1011, 0.5021, 0.7444], ["O", 0.9189, 0.9528, 0.7981], ["Sc", 0.2895, 0.6878, 0.8225], ["O", 0.0803, 0.5815, 0.6635], ["O", 0.8696, 0.3914, 0.9841], ["O", 0.0222, 0.8206, 0.6406], ["O", 0.3749, 0.882, 0.989], ["O", 0.2625, 0.4859, 0.5686], ["O", 0.5035, 0.9801, 0.5633], ["O", 0.1128, 0.1101, 0.4647], ["O", 0.3617, 0.0326, 0.7325], ["O", 0.756, 0.4717, 0.5658], ["O", 0.7144, 0.0407, 0.9606], ["Sc", 0.4575, 0.4774, 0.7922], ["O", 0.5097, 0.7963, 0.6392], ["O", 0.6365, 0.7201, 0.7866], ["O", 0.3681, 0.3759, 0.9785], ["O", 0.281, 0.0946, 0.8852], ["O", 0.9805, 0.0806, 0.6392], ["O", 0.991, 0.0302, 0.876], ["O", 0.5614, 0.8902, 0.7257], ["O", 0.3075, 0.7964, 0.7103], ["Sc", 0.3873, 0.3828, 0.5355], ["O", 0.2543, 0.7246, 0.495], ["Sc", 0.5867, 0.0645, 0.9191], ["Sc", 0.9577, 0.11, 0.7549], ["Sc", 0.6662, 0.1497, 0.6575], ["Sc", 0.6189, 0.1156, 0.5296], ["O", 0.435, 0.4384, 0.4773], ["O", 0.8746, 0.2004, 0.8118], ["Sc", 0.4789, 0.7368, 0.7486], ["Sc", 0.4401, 0.6428, 0.6067], ["O", 0.2181, 0.2084, 0.5918], ["O", 0.1274, 0.2379, 0.7832], ["Sc", 0.1684, 0.443, 0.6263], ["O", 0.4282, 0.8202, 0.8117], ["O", 0.0101, 0.7121, 0.9545], ["O", 0.4002, 0.5637, 0.85], ["O", 0.6757, 0.9531, 0.8072], ["Sc", 0.9501, 0.4443, 0.6942], ["O", 0.2027, 0.9946, 0.8105], ["Sc", 0.4195, 0.9281, 0.6761], ["O", 0.9783, 0.2317, 0.5538], ["O", 0.787, 0.7395, 0.5851], ["O", 0.2275, 0.5307, 0.9398]]}, "definitions": "The barrier for holes is the channel's valence edge less the insulator's, and that for electrons is the insulator's conduction edge less the channel's. By our own rule, the glass's valence edge passes over one filled level for every 20 anions, which in oxides usually puts it 0.2 to 0.7 eV under the highest, and with nitrogen can put it further. Its conduction edge passes over up to as many empty levels that are spread over fewer than ten atoms.", "run_times": ["r²SCAN and HSE06 on the channel's crystal in our DFT code (8 atoms): 26 s on 16 vCPUs (Intel Xeon).", "melt, quench and vibrations of the glass with PET-MAD, 6 runs (102 atoms): 848 to 882 s each on 4 vCPUs (Intel Xeon).", "r²SCAN relaxation of the glass in our DFT code, 6 runs (102 atoms): 96 to 300 s each on 16 vCPUs (AMD EPYC, Intel Xeon).", "levels of the glass in our DFT code, once with HSE06 and twice with dielectric-dependent PBE0, 6 runs (102 atoms): 408 to 604 s each on 16 vCPUs (AMD EPYC, Intel Xeon).", "melt and quench of the insulator on the channel with PET-MAD, 10 runs (224 atoms): 501 to 1,150 s each on 16 vCPUs (AMD EPYC, Intel Xeon).", "r²SCAN relaxation of the stack in our DFT code, 10 runs (224 atoms): 119 to 291 s each on 16 vCPUs (AMD EPYC, Intel Xeon)."]}